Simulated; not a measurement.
{"formula": "Cd3Se2S", "space_group": "Cc", "property": "surface energy and band edges", "of": {"face": "(0 0 1)", "terminations": ["half a plane of Cd, with 2 Cd at 0.09 Å beneath it as cut", "half a plane of Cd, with Se2S at 2.55 Å beneath it as cut"]}, "method": {"name": "r²SCAN+rVV10 on a slab", "program": "dft"}, "notes": ["The cut leaves half of one plane on each side, and a face that ends in a whole plane can have very different values.", "The cut breaks 6.4 Cd–Se (2.64 Å) and 2.1 Cd–S (2.54 Å) bonds per nm², for the two new faces together.", "The slab's two sides differ, so its energy and stress are their means, and any pair of numbers is in the order of the terminations.", "The slab is bare and stoichiometric. A learned potential (PET-OMat) chose its cut.", "The remaining notes are on the crystal's structure and ground state.", "The gap in r²SCAN+rVV10 is typically 20 to 30% too narrow, by our tests."], "caution": "Some of these results are doubtful; see the notes after them.", "values": {"mean_surface_energy_J_per_m2": null, "ionisation_energy_eV": null, "electron_affinity_eV": null}, "structure": {"cell": {"a": 7.366, "b": 12.766, "c": 7.362, "beta": 109.42}, "sites": [["Cd", "4a", 0, 0.0779, 0], ["Cd", "4a", 0.0025, 0.2439, 0.5121], ["Cd", "4a", 0.0154, 0.4163, 0.0131], ["Se", "4a", 0.3802, 0.084, 0.1332], ["Se", "4a", 0.3814, 0.2524, 0.6327], ["S", "4a", 0.3809, 0.4185, 0.1338]], "relaxed_in": "r²SCAN+rVV10", "starting_structure": "a calculated one from the Alexandria database", "slab": {"atoms": 72, "thickness_A": 20.8, "surface_cell": {"a": 7.37, "b": 12.76, "gamma": 90.0}}}, "ground_state": {"method": "r²SCAN+rVV10", "program": "dft", "energy_above_hull_meV_per_atom": 3, "magnetic_order": "none"}, "notes_on_the_results": {"notes": ["As cut, the slab seems to have an electric field inside, from a polar cut or from charge that passes between its sides, and it wasn't relaxed. Another termination of this face needn't have one. Such a field tilts a slab's levels, and makes its energy depend on its thickness. So its figures are unreliable, and none is given as a value."], "on_the_method": {"known_error": "None applies, since it gives no value."}}, "run_times": {"this_property": ["The learned potential PET-OMat, first guess at the structure, which DFT may not use (12 atoms): 11 s on 4 vCPUs (AMD EPYC).", "The learned potential PET-OMat, screening and relaxations of candidate slabs, 3 runs (at most 128 atoms): from 39 s (1 face) to 3.6 min (15 faces) on 16 vCPUs (Intel Xeon), summing to 5.4 min.", "r²SCAN+rVV10 single point, 18 runs: from 16 s (24 atoms, 9 k-points, cell with vacuum) to 6.9 min (72 atoms, 40 k-points, cell with vacuum) on 16 vCPUs (AMD EPYC), summing to 29 min.", "r²SCAN+rVV10 single point, 6 runs: from 17 s (12 atoms, 36 k-points) to 40 s (24 atoms, 9 k-points, cell with vacuum) on 4 vCPUs (AMD EPYC), summing to 3.0 min.", "r²SCAN+rVV10 relaxation in a fixed cell, 9 runs (cell with vacuum): from 34 s (24 atoms, 9 k-points, 5 steps) to 2.5 min (96 atoms, 4 k-points, 4 steps) on 16 vCPUs, summing to 12 min.", "r²SCAN+rVV10 single point with band energies, 3 runs (cell with vacuum): from 80 s (36 atoms, 9 k-points, bands at 20 k-points) to 6.5 min (96 atoms, 4 k-points, bands at 14 k-points) on 16 vCPUs, summing to 10 min.", "r²SCAN+rVV10 single point with band energies, 2 runs (12 atoms, bands at 1 k-point): 21 s (3×3×3 k-mesh) and 36 s (60 k-points) on 4 vCPUs (AMD EPYC).", "HSE06 single point with band energies (12 atoms, 60 k-points, bands at 1 k-point): 47 s on 16 vCPUs (AMD EPYC).", "HSE06 single point, 4 runs (cell with vacuum): from 5.3 min (24 atoms, 4 k-points) to 13 min (24 atoms, 9 k-points) on 16 vCPUs (AMD EPYC), summing to 30 min.", "Together these used 23 vCPU-hours.", "These runs were for 5 cuts of its faces together."]}}